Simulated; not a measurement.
{"formula": "AgRhSnS3", "space_group": "Cmcm", "property": "relaxed structure and formation energy", "method": {"name": "r²SCAN", "program": "dft", "known_error": "On compounds other than oxides and halides in our tests, it missed measured formation enthalpies by 0.06 eV per atom and volumes by 1.6% on average. Its competing phases and elements may have used any of our builds. Put on one zero, their energies agreed within 0.13 meV per atom in nine of ten, but about one magnetic run in fifty ended in another state."}, "notes": ["A learned potential took the relaxation's first steps, and DFT finished it. No distortion of lower symmetry was looked for, except any that an order of spins or orbitals brings, so the crystal may be unstable against one.", "The values with spin–orbit coupling rest on a further run, with no atom moved. All the others leave it out.", "The hull is built from a list of measured and predicted phases of these elements, in the same method. Most of those were relaxed by a learned potential and then loosely by DFT, which in a few left the potential's cell as it was.", "In our tests the cohesive energies of 22 transition metals missed by 0.4 eV per atom on average, and a compound carries its elements' errors in proportion.", "A label such as S1 counts that element's sites, in the structure's order.", "The formation energy is relative to fcc Ag, fcc Rh, grey Sn and orthorhombic S₈.", "Our list of phases has no other structure of this formula, so none was compared.", "r²SCAN puts Cu's and Ag's filled d levels too high, so such a compound's gap is typically 0.6 to 1.1 eV too narrow, and can close."], "caution": "Some of these results are doubtful; see the notes after them.", "structure": {"cell": {"a": 3.597, "b": 15.237, "c": 9.158}, "sites": [["Ag", "4c", 0, 0.3072, 0.25], ["Rh", "4a", 0, 0, 0], ["Sn", "4c", 0, 0.6631, 0.25], ["S", "4c", 0, 0.0427, 0.25], ["S", "8f", 0, 0.3975, 0.0247]], "relaxed_in": "r²SCAN", "before_relaxation": {"source": "a calculated one from the Open Quantum Materials Database", "space_group": "Cmcm", "cell": {"a": 3.636, "b": 15.295, "c": 9.225}, "sites": [["Ag", "4c", 0, 0.3101, 0.25], ["Rh", "4a", 0, 0, 0], ["Sn", "4c", 0, 0.6642, 0.25], ["S", "4c", 0, 0.0431, 0.25], ["S", "8f", 0, 0.3982, 0.0232]]}}, "values": {"formation_energy_eV_per_atom": -0.421, "energy_above_hull_meV_per_atom": 108, "cohesive_energy_eV_per_atom": 3.83, "band_gap_eV": 0.0, "states_at_fermi_level_per_eV_per_atom": 0.15, "unenhanced_sommerfeld_coefficient_mJ_per_K2_per_mol_of_atoms": 0.36, "density_g_per_cm3": 5.63, "volume_Å3_per_atom": 20.91, "magnetic_order": "none", "formation_energy_with_spin_orbit_eV_per_atom": -0.418, "band_gap_with_spin_orbit_eV": 0.0, "states_at_fermi_level_with_spin_orbit_per_eV_per_atom": 0.16, "dimensions_of_bonding": 3, "is_polar": false, "nearest_neighbours_Å": {"Rh–S": 2.38, "Ag–S": 2.48, "Sn–S": 2.57}, "neighbours": {"Ag": "2 S at 2.48 Å (113° apart) and 2 Sn at 2.84 Å", "Rh": "6 S (2 at 2.38 and 4 at 2.39 Å) [RhS₆ octahedron, angles 83 to 97°]", "Sn": "4 S (2 at 2.57 and 2 at 2.68 Å) and 2 Ag at 2.84 Å [SnS₄, all to one side, with angles of 76, 89 and 140°]", "S1": "2 Rh at 2.38 Å and 2 Sn at 2.57 Å", "S2": "2 Rh at 2.39 Å, 1 Ag at 2.48 Å and 1 Sn at 2.68 Å"}, "shortest_distances_of_other_pairs_Å": {"Ag–Ag": 3.6, "Rh–Rh": 3.6, "Sn–Sn": 3.6, "Rh–Sn": 3.83}, "lowest_mixture_of_other_formulas": [{"formula": "AgRhSnS4", "space_group": "Imma", "share_of_atoms": 0.667, "formation_energy_eV_per_atom": -0.544, "structure_is_by_analogy": true}, {"formula": "Rh2Sn3S3", "space_group": "R-3", "share_of_atoms": 0.191, "formation_energy_eV_per_atom": -0.637, "structure_is_from": "Alexandria"}, {"formula": "AgRhS2", "space_group": "P2_1/m", "share_of_atoms": 0.095, "formation_energy_eV_per_atom": -0.466, "structure_is_from": "OQMD"}, {"formula": "Ag", "share_of_atoms": 0.048}], "energy_above_that_mixture_meV_per_atom": 108}, "notes_on_the_results": {"notes": ["The states at the Fermi level are averaged over about 0.1 eV. Its bands overlap so little that this average may be what gives it most of them, so they and the Sommerfeld coefficient are only rough.", "Through its 6 S, Rh shares edges with 2 Rh and 4 Sn, and corners with 2 Rh (Rh–S–Rh 148°). Through its 4 S, Sn shares edges with 4 Rh, and corners with 2 Sn (Sn–S–Sn 89°). That count leaves out Ag.", "No lower state came from starting with parallel spins.", "It has no gap, as the valence and conduction bands overlap, by at least 0.18 eV.", "With spin–orbit coupling it has no gap, as the valence and conduction bands overlap by at least 0.17 eV. Without it there is none, as they overlap by at least 0.18 eV. The two overlaps come from different k-points, so a change in them needn't all be the coupling's."]}, "run_times": {"relaxation_and_ground_state": ["The learned potential PET-MAD, first guess at the structure, which DFT may not use (12 atoms): 15 s on 4 vCPUs (AMD EPYC).", "r²SCAN single point, 4 runs (12 atoms): from 11 s (144 k-points, light settings) to 23 s (144 k-points, spin-polarised, light settings) on 4 vCPUs (AMD EPYC), summing to 69 s.", "r²SCAN single point (12 atoms, 432 k-points): 9 s on 16 vCPUs (AMD EPYC).", "r²SCAN relaxation (12 atoms, 160 k-points, 5 steps): 12 s on 16 vCPUs (AMD EPYC).", "r²SCAN single point with band energies, 3 runs (12 atoms, 270 k-points): from 10 s (bands at 40 k-points) to 29 s (bands at 575 k-points) on 16 vCPUs (AMD EPYC), summing to 61 s.", "r²SCAN single point with band energies (12 atoms, 270 k-points, bands at 17 k-points): 27 s on 4 vCPUs (AMD EPYC).", "r²SCAN single point with density of states (12 atoms, 80 k-points, 640-point k-mesh for the density of states): 10 s on 16 vCPUs (AMD EPYC).", "r²SCAN+SOC single point with density of states (12 atoms, 80 k-points, 640-point k-mesh for the density of states): 29 s on 16 vCPUs (AMD EPYC).", "r²SCAN+SOC single point with band energies (12 atoms, 80 k-points, bands at 13 k-points): 15 s on 16 vCPUs (AMD EPYC).", "Together these used 44 vCPU-minutes."]}}